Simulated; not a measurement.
{"formula": "Cs2KAl3F12", "space_group": "R-3m", "property": "effective masses", "method": {"name": "r²SCAN without spin–orbit coupling or phonons, as the bare bands' conductivity masses, averaged over each edge's carriers at 300 K", "program": "The DFT code and BoltzTraP2 26.3.1", "known_error": "We have no test on bands as narrow as its holes', whose masses depend strongly on the functional, and whose real carriers often hop as small polarons, while in our tests the electrons' masses of 12 semiconductors were 8% off HSE06's."}, "notes": ["A carrier's mass is the harmonic mean over directions.", "The distance to the next band is the least at one k-point, among the states within 0.1 eV of the edge.", "Coordinates of k are in the reciprocal axes of the conventional cell.", "The remaining notes are on the crystal's structure and ground state.", "The gap of a halide in r²SCAN is typically 25 to 35% too narrow, by our tests."], "structure": {"cell": {"a": 7.07, "c": 18.76}, "sites": [["Cs", "6c", 0, 0, 0.3829], ["K", "3a", 0, 0, 0], ["Al", "9d", 0.5, 0, 0.5], ["F", "18h", 0.1244, 0.8756, 0.1597], ["F", "18h", 0.1541, 0.8459, 0.7402]], "relaxed_in": "r²SCAN", "starting_structure": "a calculated one from the Materials Cloud three-dimensional crystals database, as copied in the data set Massive Atomic Diversity"}, "values": {"electron_mass_mₑ": 0.5, "electron_masses_by_direction_mₑ": {"in the ab plane": 0.48, "along c": 0.54}, "electron_density_of_states_mass_mₑ": 0.5, "effective_density_of_conduction_states_at_300_K_per_cm3": 8.8e+18, "conduction_bottom_at": "Γ", "distance_to_the_next_conduction_band_eV": 1.76, "hole_mass_mₑ": 18, "hole_masses_by_direction_mₑ": {"in the ab plane": 16, "along c": 24}, "hole_density_of_states_mass_mₑ": 28, "effective_density_of_valence_states_at_300_K_per_cm3": 3.7e+21, "valence_top_at": "zone-boundary point k = (0, 0, 1.5)", "distance_to_the_next_valence_band_eV": 0.0}, "ground_state": {"method": "r²SCAN", "program": "dft", "energy_above_hull_meV_per_atom": 0, "magnetic_order": "none"}, "notes_on_the_results": {"notes": ["Two bands meet at the valence top."]}, "run_times": {"this_property": ["r²SCAN single point with band energies (18 atoms, 50 k-points, bands at 32 k-points): 9 s on 4 vCPUs (AMD EPYC).", "r²SCAN single point with band energies, 4 runs (18 atoms, 50 k-points): from 10 s (bands at 98 k-points) to 32 s (bands at 320 k-points) on 16 vCPUs, summing to 68 s.", "BoltzTraP2, band interpolation and Boltzmann transport (18 atoms, 10 bands, 286 irreducible k-points): 5 s on 4 vCPUs (Intel Xeon).", "Together these used 19 vCPU-minutes."]}}